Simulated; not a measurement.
{"formula": "Pd2HfGa", "space_group": "Fm-3m", "property": "relaxed structure and ground state", "method": {"name": "PBEsol", "program": "VASP 6.6.1", "in_general": "The crystal is relaxed with density functional theory in VASP, a plane-wave PAW code, using PBEsol, a GGA functional, with spin. DFT starts from a learned potential's guess (PET-MAD or PET-OMat) where that lies near the starting structure, and from the starting structure too where the guess goes far. A few collinear magnetic orders are tried wherever a moment survives, and the relaxation keeps the starting symmetry unless such an order lowers it. All this is at 0 K, for perfectly ordered crystals, without zero-point energy, spin–orbit coupling, a Hubbard U or long-range dispersion forces. VASP gives the energies, forces and stresses, and our own optimiser moves the atoms and the cell, with the stress corrected for the finite cutoff."}, "values": {"volume_Å3_per_atom": 15.92, "density_g_per_cm3": 12.03, "formation_energy_eV_per_atom": -0.759, "band_gap_eV": 0.0, "magnetic_order": "none"}, "structure": {"cell": {"a": 6.338}, "sites": [["Pd", "8c", 0.25, 0.25, 0.25], ["Hf", "4a", 0, 0, 0], ["Ga", "4b", 0.5, 0.5, 0.5]], "relaxed_in": "PBEsol", "starting_structure": "a calculated one from the Alexandria database", "before_relaxation": {"space_group": "Fm-3m", "cell": {"a": 6.421}, "sites": [["Pd", "8c", 0.25, 0.25, 0.25], ["Hf", "4a", 0, 0, 0], ["Ga", "4b", 0.5, 0.5, 0.5]]}}, "notes_on_the_results": {"notes": ["Relaxed Pd₂HfGa: space group Fm-3m, 4 atoms in the primitive cell, 15.92 Å³ per atom, 12.03 g/cm³", "Neighbours: Pd has 4 Hf at 2.74 Å, 4 Ga at 2.74 Å and 6 Pd at 3.17 Å. Hf has 8 Pd at 2.74 Å and 6 Ga at 3.17 Å. Ga has 8 Pd at 2.74 Å and 6 Hf at 3.17 Å.", "Formation energy: −0.759 eV per atom, from fcc Pd (space group Fm-3m, ferromagnetic in PBEsol, unlike the real metal), hcp Hf (space group P6_3/mmc) and α-Ga (space group Cmce).", "Magnetism: no moments. No lower state came from starting with parallel spins.", "Band gap (PBEsol): none, so it is a metal. The density of states at the Fermi level, averaged over about 0.1 eV, is 0.57 per eV per atom."]}, "run_times": {"this_calculation": ["The learned potential PET-MAD, first guess at the structure, which DFT may not use (4 atoms): 13 s on 4 vCPUs (Intel Xeon).", "VASP, PBEsol single point, 3 runs (4 atoms, light settings): from 8 s (7×7×7 k-mesh) to 28 s (7×7×7 k-mesh, spin-polarised) on 16 vCPUs, summing to 61 s.", "The learned potential PET-OMat, finite-difference Hessian to precondition DFT's relaxation, 2 runs (4 atoms): 8 to 9 s each on 4 vCPUs (Intel Xeon).", "VASP, PBEsol relaxation, 2 runs (4 atoms, 3 steps): 29 s (7×7×7 k-mesh) and 52 s (12×12×12 k-mesh) on 16 vCPUs (Intel Xeon).", "VASP, PBEsol single point with band energies (4 atoms, 9×9×9 k-mesh, bands at 72 k-points): 24 s on 16 vCPUs (Intel Xeon).", "Together these used 46 vCPU-minutes."]}}